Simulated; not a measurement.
{"formula": "Ba4BiSbO", "space_group": "I4mm", "property": "electronic permittivity and Born charges", "method": {"name": "HSE06 perturbation theory, with the ions held, on the structure from r²SCAN+rVV10", "program": "dft", "known_error": "In our tests of HSE06 on 19 crystals without moments, the electronic permittivity was typically 2% from the measured one, and at worst 35% too low."}, "notes": ["The indices and the reflectance, at normal incidence, hold well below the gap and above the vibrations, and the polarisability is by Clausius and Mossotti's relation. A single permittivity is a mean over directions, and the single index and the reflectance follow from the mean electronic permittivity. The principal indices are listed lowest first, and the birefringence is their spread.", "Tensors have x along a and y in the plane of a and b, and a Born tensor is that of the atom at its site's listed position, with a row for each direction of the field. An element's sites are numbered in the structure's order.", "The structure's stability wasn't tested in HSE06.", "The remaining notes are on the crystal's structure and ground state.", "The ground state's two gaps alone don't show whether spin–orbit coupling has inverted the bands.", "Without spin–orbit coupling, the gap in r²SCAN+rVV10 of a compound of Pb, Bi or Po can be far wider than the real one, as it is in PbTe and Bi₂Te₃.", "With spin–orbit coupling a gap in r²SCAN+rVV10 is usually too narrow, unless the bands are inverted, so it needn't be nearer the real one than the gap without."], "caution": "Some of these results are doubtful; see the notes after them.", "structure": {"cell": {"a": 5.237, "c": 18.7}, "sites": [["Ba", "2a", 0, 0, 0], ["Ba", "2a", 0, 0, 0.3462], ["Ba", "4b", 0, 0.5, 0.1625], ["Bi", "2a", 0, 0, 0.8028], ["Sb", "2a", 0, 0, 0.5291], ["O", "2a", 0, 0, 0.1426]], "relaxed_in": "r²SCAN+rVV10", "starting_structure": "a calculated one from the Open Quantum Materials Database"}, "values": {"electronic_permittivity": 8.07, "refractive_index": 2.84, "principal_refractive_indices": [2.783, 2.869, 2.869], "birefringence": 0.087, "reflectance_below_the_gap": 0.23, "electronic_polarisability_Å3_per_formula_unit": 43.0, "electronic_permittivity_tensor": [[8.23, 0, 0], [0, 8.23, 0], [0, 0, 7.74]], "born_charges_e": [{"site": "Ba1", "mean": 2.61, "tensor": [[2.56, 0, 0], [0, 2.56, 0], [0, 0, 2.7]]}, {"site": "Ba2", "mean": 2.41, "tensor": [[2.5, 0, 0], [0, 2.5, 0], [0, 0, 2.23]]}, {"site": "Ba3", "mean": 2.54, "tensor": [[2.74, 0, 0], [0, 2.53, 0], [0, 0, 2.34]]}, {"site": "Bi", "mean": -3.36, "tensor": [[-3.48, 0, 0], [0, -3.48, 0], [0, 0, -3.12]]}, {"site": "Sb", "mean": -3.53, "tensor": [[-3.42, 0, 0], [0, -3.42, 0], [0, 0, -3.74]]}, {"site": "O", "mean": -3.21, "tensor": [[-3.43, 0, 0], [0, -3.43, 0], [0, 0, -2.77]]}]}, "ground_state": {"method": "r²SCAN+rVV10", "program": "dft", "energy_above_hull_meV_per_atom": 0, "magnetic_order": "none"}, "notes_on_the_results": {"notes": ["Where the gap without exact exchange is narrow or closed, as it is here, HSE06's electronic permittivity can be far off.", "Spin–orbit coupling may invert the bands, and these values, which leave it out, could then be far off.", "The remaining notes are on the crystal's structure and ground state.", "The crystal's relaxation moved far from the starting structure."]}, "run_times": {"this_property": ["HSE06 single point (7 atoms, 36 k-points): 11 s on 16 vCPUs (AMD EPYC).", "HSE06 DFPT permittivity and Born charges with their ground state (7 atoms, 36 k-points, 864-point k-mesh for the field's response in a reduced basis, 2,048-point k-mesh for the sum of the electric susceptibility, 18-point k-mesh for the exact exchange in that response): 16 min on 32 vCPUs (AMD EPYC).", "Together these used 8.7 vCPU-hours."]}}